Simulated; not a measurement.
{"title": "Ti dissolved in TaC", "series": ["Guests in TaC, between the sites", "Guests in TaC, on the Ta site", "Ti in conducting carbides, between the sites", "Ti in conducting carbides, on a metal's site"], "method": "Plane-wave PAW DFT in our DFT code, in a neutral periodic cell of the ideal crystal, of fixed size, at 0 K, with no zero-point energy or spin–orbit coupling. The learned potential PET-OMat-S 1.0 proposed starting structures, and gives none of the values. r²SCAN relaxed them with quicker settings: a 2×2×2 k-mesh, a smearing of 0.2 eV, coarser grids, larger cores for a host's late metals, and plane waves that fade out around 390 eV. r²SCAN's energies are single points at those structures, on a 5×5×5 mesh (interpolated from a coarser one) with that cutoff at 390 eV and a search for lower electronic and magnetic states, and are extrapolated from a smearing of 0.1 eV to none. PBEsol, RPBE and optB86b-vdW gave single points on the coarse mesh, with spin only where r²SCAN has moments and with those structures stretched to each one's own lattice, and take r²SCAN's correction for the mesh. Tantalum has 13 valence electrons.", "definitions": "A solution energy is that of putting one guest atom in the crystal, and is positive where that costs energy. The guest comes from hexagonal close-packed Ti. A removed host atom goes to a reservoir at either of two limits. Each is where the host meets that pure element (body-centred cubic Ta; diamond) or, if that comes first, where the other element's vacancies cost nothing. Each method has its own limits, which are named as in r²SCAN. These are outer bounds, which ignore antisites, the host's other compounds and any that the guest would form. A relaxation volume is by how much the defect would swell a free crystal, from the cell's pressure. The strain energy is roughly what that swelling would take off the solution energy, and hasn't been taken off. A route's highest saddle includes the making of any vacancy, and so is its activation energy in equilibrium, along its easiest direction. Routes and sites that aren't listed aren't compared, and may be lower.", "known_errors": "These solution energies haven't been checked against measurements. Interstitials' barriers in compounds haven't been checked against measurements. In compounds, activation energies were on average 51% off the measured ones, and 9 of 10 were too high. That misses our mark for the values. In tests, a final mesh 1.6 times as dense moved 9 solution energies by 0.03 eV on average (0.9% of their size, and 0.06 eV at most). Cells of twice the size moved 15 solution energies by 0.05 eV on average (1.4% of their size, and 0.19 eV at most). VASP in our DFT code's place moved 9 solution energies by 0.01 eV on average (0.3% of their size, and 0.03 eV at most).", "host": {"name": "TaC", "structure": "rock salt", "space_group": "Fm-3m (225)", "r²SCAN lattice constants, Å": [4.462, 4.462, 4.462], "r²SCAN bulk modulus, GPa": 336, "supercell": "128 sites, at least 12.62 Å from their images", "formation energy, eV per atom": {"r²SCAN": -0.74, "PBEsol": -0.68, "RPBE": -0.65, "optB86b-vdW": -0.7}, "r²SCAN mean Bader charges, e": {"Ta": 2.01, "C": -2.01}, "r²SCAN chemical potentials, in eV from the pure elements'": {"Ta-rich (where C vacancies cost nothing)": {"Ta": -0.85, "C": -0.63}, "C-rich": {"Ta": -1.48, "C": 0.0}}}, "sites": {"on the Ta site": {"solution energy, eV": {"against pure Ta": {"r²SCAN": -1.09, "PBEsol": -0.93, "RPBE": -0.93, "optB86b-vdW": -0.99}, "Ta-rich (where C vacancies cost nothing)": {"r²SCAN": -1.94, "PBEsol": -1.87, "RPBE": -1.82, "optB86b-vdW": -1.79}, "C-rich": {"r²SCAN": -2.57, "PBEsol": -2.3, "RPBE": -2.23, "optB86b-vdW": -2.39}}, "agreement": "r²SCAN, PBEsol, RPBE and optB86b-vdW put its value against pure Ta from -1.09 to -0.93 eV, a spread of 15% of r²SCAN's value.", "in r²SCAN": {"guest's nearest atoms' distances, Å": {"C": [2.22, 2.22, 2.22, 2.22, 2.22, 2.22]}, "guest's Bader charge, e": 1.75, "guest's Bader volume, Å³": 8.1, "guest's moment, μB": 0.0, "relaxation volume, Å³": -1.7, "those distances in the perfect crystal, Å": {"C": [2.23, 2.23, 2.23, 2.23, 2.23, 2.23]}, "guest's distance from the site, Å": 0.0, "largest move of a host atom, Å": 0.02, "strain energy of the fixed cell, eV": 0.0, "atoms around the guest (x y z from it, Å)": "C 0.00 0.00 -2.22; C 0.00 -2.22 0.00; C 2.22 0.00 0.00; C 0.00 0.00 2.22; C -2.22 0.00 0.00; C 0.00 2.22 0.00; Ta 2.22 0.00 2.22; Ta 0.00 2.22 2.22; Ta 0.00 -2.22 -2.22; Ta 2.22 0.00 -2.22; Ta -2.22 0.00 -2.22; Ta 0.00 2.22 -2.22; Ta 2.22 2.22 0.00; Ta -2.22 -2.22 0.00; Ta 2.22 -2.22 0.00; Ta -2.22 0.00 2.22; Ta 0.00 -2.22 2.22; Ta -2.22 2.22 0.00"}}, "added, as an interstitial": {"solution energy, eV": {"r²SCAN": 8.9, "PBEsol": 9.0, "RPBE": 8.81, "optB86b-vdW": 8.78}, "agreement": "r²SCAN, PBEsol, RPBE and optB86b-vdW put it from 8.78 to 9.00 eV, a spread of 2% of r²SCAN's value.", "in r²SCAN": {"form": "The guest lies off the sites, 1.92 Å from the nearest.", "guest's nearest atoms' distances, Å": {"C": [1.97, 1.97, 1.97, 1.97], "Ta": [2.38, 2.38, 2.38, 2.38]}, "guest's Bader charge, e": 1.19, "guest's Bader volume, Å³": 7.2, "guest's moment, μB": 0.0, "relaxation volume, Å³": 22.6, "atoms around the guest (x y z from it, Å)": "C -1.14 -1.14 -1.14; C -1.13 1.14 1.14; C 1.14 1.14 -1.13; C 1.14 -1.13 1.14; Ta -1.37 -1.37 1.39; Ta -1.37 1.38 -1.37; Ta 1.39 -1.37 -1.37; Ta 1.38 1.37 1.37", "strain energy of the fixed cell, eV": 0.38}}}, "compared": {"Ta-rich (where C vacancies cost nothing)": {"lowest of these sites": {"r²SCAN": "Ta site", "PBEsol": "Ta site", "RPBE": "Ta site", "optB86b-vdW": "Ta site"}, "each route's highest saddle over the guest on its lowest site, eV": {"as an interstitial": {"r²SCAN": 11.55, "PBEsol": 11.48, "RPBE": 11.27, "optB86b-vdW": 11.21}, "by Ta vacancies": {"r²SCAN": 8.08, "PBEsol": 8.96, "RPBE": 7.79, "optB86b-vdW": 8.61}}, "lowest of these routes": {"r²SCAN": "by Ta vacancies", "PBEsol": "by Ta vacancies", "RPBE": "by Ta vacancies", "optB86b-vdW": "by Ta vacancies"}}, "C-rich": {"lowest of these sites": {"r²SCAN": "Ta site", "PBEsol": "Ta site", "RPBE": "Ta site", "optB86b-vdW": "Ta site"}, "each route's highest saddle over the guest on its lowest site, eV": {"as an interstitial": {"r²SCAN": 12.18, "PBEsol": 11.91, "RPBE": 11.68, "optB86b-vdW": 11.8}, "by Ta vacancies": {"r²SCAN": 7.45, "PBEsol": 8.53, "RPBE": 7.37, "optB86b-vdW": 8.01}}, "lowest of these routes": {"r²SCAN": "by Ta vacancies", "PBEsol": "by Ta vacancies", "RPBE": "by Ta vacancies", "optB86b-vdW": "by Ta vacancies"}}}, "run_times": ["r²SCAN relaxation of the perfect supercell, in our DFT code (128 atoms): 65 s on 16 vCPUs (AMD EPYC).", "r²SCAN single points at the full cutoff, on the fine mesh with a search for lower electronic states, and on the coarse mesh, in our DFT code, 4 runs (128 to 129 atoms): 631 to 778 s each on 16 vCPUs (AMD EPYC).", "single points in PBEsol, RPBE, optB86b-vdW, in our DFT code, 3 runs (128 to 129 atoms): 100 to 335 s each on 8 vCPUs (AMD EPYC).", "relaxations of a reference crystal or molecule in each functional, in our DFT code, 8 runs (1 to 8 atoms): 4 to 12 s each on 8 vCPUs (AMD EPYC).", "a search for single sites' forms with the learned potential PET-OMat-S 1.0, which only proposes structures (128 atoms): 103 s on 4 vCPUs (AMD EPYC).", "r²SCAN relaxations of one site, in our DFT code (128 atoms): 262 s on 8 vCPUs (AMD EPYC).", "a search for forms and paths with the learned potential PET-OMat-S 1.0, which only proposes structures (129 atoms): 1,069 s on 8 vCPUs (AMD EPYC).", "a stretch of the search for the lowest path, which is many r²SCAN relaxations and elastic bands, in our DFT code (129 atoms): 2,173 s on 16 vCPUs (AMD EPYC).", "single points in HSE06, in our DFT code (129 atoms): 45 s on one H200."]}